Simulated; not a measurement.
{"formula": "Ag2CdF4", "space_group": "Cmmm", "property": "relaxed structure and formation energy", "method": {"name": "r²SCAN", "program": "dft", "known_error": "On oxides and halides in our tests, it missed measured formation enthalpies by 0.07 eV per atom and volumes by 1% on average. Its competing phases and elements may have used any of our builds. Put on one zero, their energies agreed within 0.13 meV per atom in nine of ten, but about one magnetic run in fifty ended in another state."}, "notes": ["A learned potential took the relaxation's first steps, and DFT finished it. No distortion of lower symmetry was looked for, except any that an order of spins or orbitals brings, so the crystal may be unstable against one.", "The hull is built from a list of measured and predicted phases of these elements, in the same method. Most of those were relaxed by a learned potential and then loosely by DFT, which in a few left the potential's cell as it was.", "In our tests the cohesive energies of 22 transition metals missed by 0.4 eV per atom on average, and a compound carries its elements' errors in proportion.", "A label such as F1 counts that element's sites, in the structure's order.", "The formation energy is relative to fcc Ag, hcp Cd and F₂ molecules.", "Our list of phases has no other structure of this formula, so none was compared.", "r²SCAN puts Cu's and Ag's filled d levels too high, so such a compound's gap is typically 1 to 2 eV too narrow, and can close."], "structure": {"cell": {"a": 6.902, "b": 9.93, "c": 3.487}, "sites": [["Ag", "4e", 0.25, 0.25, 0], ["Cd", "2c", 0.5, 0, 0.5], ["F", "4g", 0.2951, 0, 0], ["F", "4j", 0, 0.2766, 0.5]], "relaxed_in": "r²SCAN", "before_relaxation": {"source": "a calculated one, made by putting other elements into a structure from the Materials Project or the Crystallography Open Database and relaxing it with the learned potential PET-OMat", "space_group": "Cmmm", "cell": {"a": 7.06, "b": 10.041, "c": 3.573}, "sites": [["Ag", "4e", 0.25, 0.25, 0], ["Cd", "2c", 0.5, 0, 0.5], ["F", "4g", 0.2965, 0, 0], ["F", "4j", 0, 0.2755, 0.5]]}}, "values": {"formation_energy_eV_per_atom": -1.648, "energy_above_hull_meV_per_atom": 83, "cohesive_energy_eV_per_atom": 3.12, "band_gap_eV": 0.92, "gap_is_direct": true, "least_direct_gap_eV": 0.92, "density_g_per_cm3": 5.62, "volume_Å3_per_atom": 17.07, "magnetic_order": "none", "dimensions_of_bonding": 3, "is_polar": false, "nearest_neighbours_Å": {"Cd–F": 2.22, "Ag–F": 2.47}, "neighbours": {"Ag": "6 F (4 at 2.47 and 2 at 2.50 Å) [AgF₆ octahedron, angles 79 to 101°]", "Cd": "6 F (2 at 2.22 and 4 at 2.25 Å) [CdF₆ octahedron, angles 78 to 102°]", "F1": "2 Cd at 2.25 Å (102° apart) and 2 Ag at 2.50 Å", "F2": "1 Cd at 2.22 Å and 4 Ag at 2.47 Å"}, "shortest_distances_of_other_pairs_Å": {"Ag–Ag": 3.45, "Cd–Cd": 3.49, "Ag–Cd": 3.49}, "lowest_mixture_of_other_formulas": [{"formula": "AgF", "space_group": "P6_3/mmc", "share_of_atoms": 0.571, "formation_energy_eV_per_atom": -1.159, "structure_is_from": "our own calculations"}, {"formula": "CdF2", "space_group": "Fm-3m", "share_of_atoms": 0.429, "formation_energy_eV_per_atom": -2.495, "structure_is_from": "the Materials Project"}], "energy_above_that_mixture_meV_per_atom": 83}, "notes_on_the_results": {"notes": ["Through its 6 F, Ag shares edges with 4 Ag and 4 Cd, and corners with 6 Ag (Ag–F–Ag 166 to 168°). Through its 6 F, Cd shares edges with 8 Ag and 2 Cd.", "The AgF in the mixture lies 20 meV per atom below a measured form, which is in space group Fm-3m (COD 9008598).", "No lower state came from starting with parallel or opposed spins.", "The band gap is direct, at Γ."]}, "run_times": {"relaxation_and_ground_state": ["The learned potential PET-MAD, first guess at the structure, which DFT may not use (7 atoms): 9 s on 4 vCPUs (AMD EPYC).", "r²SCAN single point, 5 runs (7 atoms): from 7 s (324 k-points) to 16 s (384 k-points) on 4 vCPUs (Intel Xeon), summing to 52 s.", "r²SCAN relaxation (7 atoms, 144 k-points, 6 steps): 12 s on 4 vCPUs (Intel Xeon).", "r²SCAN single point with band energies, 2 runs (7 atoms, 225 k-points): 6 s (bands at 10 k-points) and 19 s (bands at 168 k-points) on 4 vCPUs (Intel Xeon).", "Together these used 6.5 vCPU-minutes."]}}